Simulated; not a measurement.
{"formula": "RuIr5Ga6", "space_group": "Immm", "property": "orbital make-up of the electronic states", "method": {"name": "r²SCAN, with Löwdin's projections of the states", "program": "our DFT code", "known_error": "In our tests on 61 crystals, our DFT code and VASP agreed within 0.05 eV on a centre and 1 point on a share nine times in ten, but another choice of orbitals often changes a share by 10 to 60% of itself, and typically moves a centre by 0.1 eV, or by 0.3 for an early metal's d and 0.7 for a metal's p."}, "notes": ["Our DFT code projects the states on free atoms' orbitals, made orthogonal by Löwdin's method, and our own script averages over energy, so counts and shares are approximate.", "A shell's centre is the mean energy of the middle 80% of its filled states, over all its element's atoms, and its marks are the means around their 10% and 90% points. Its count includes its share of the bonds, so a formally empty shell has one too.", "Energies are from the Fermi level, and states are counted down to −12 eV, or −17 for Ga 4s and Ga 4p. A shell may have gaps between its marks, so its centre is a mean and needn't be a level. Weight in a distant band can pull a mark far out, and the centre too.", "Densities of states are of both spins, and are converged to about 5%, except beside narrow peaks and in dips. Those at the Fermi level are averaged over about 0.1 eV, so beside a steep edge they take in its tail.", "The rest of the states lies in shells that aren't named, such as most elements' outer s, or in no orbital, as between the atoms. Most metals' empty p shells aren't projected on, so their neighbours' counts and shares take in part of that weight.", "These states are calculated without spin–orbit coupling, which would split Ir 5d."], "structure": {"cell": {"a": 4.265, "b": 6.036, "c": 12.8}, "sites": [["Ru", "2a", 0, 0, 0], ["Ir", "2d", 0.5, 0, 0.5], ["Ir", "4i", 0, 0, 0.3335], ["Ir", "4j", 0.5, 0, 0.1693], ["Ga", "4h", 0, 0.2546, 0.5], ["Ga", "8l", 0, 0.2476, 0.1648]], "relaxed_in": "r²SCAN", "starting_structure": "a calculated one from the Alexandria database"}, "values": {"filled_shells": {"Ru 4d": {"electrons_per_atom": 7.5, "centre_eV": -2.71, "lower_mark_eV": -5.9, "upper_mark_eV": -1.2}, "Ir 5d": {"electrons_per_atom": 8.1, "centre_eV": -3.54, "lower_mark_eV": -6.4, "upper_mark_eV": -1.6}, "Ga 4s": {"electrons_per_atom": 1.0, "centre_eV": -8.57, "lower_mark_eV": -11.2, "upper_mark_eV": -4.9}, "Ga 4p": {"electrons_per_atom": 2.1, "centre_eV": -5.37, "lower_mark_eV": -9.6, "upper_mark_eV": -2.0}}, "states_at_the_fermi_level_per_eV_per_atom": 0.15, "mean_states_per_eV_per_atom_in_ranges_from_the_fermi_level": {"−1.5 to 0 eV": 0.35, "−0.3 to 0 eV": 0.15, "0 to 0.3 eV": 0.16, "0 to 1.5 eV": 0.46}, "shares_at_the_fermi_level_percent": {"Ir 5d": 49, "Ga 4p": 17, "Ga 4s": 13, "Ru 4d": 12, "the rest": 9}, "states_at_the_fermi_level_per_eV_per_atom_of_its_element": {"Ru 4d": 0.21, "Ir 5d": 0.17, "Ga 4s": 0.04, "Ga 4p": 0.05}}, "ground_state": {"method": "r²SCAN", "program": "our DFT code", "energy_above_hull_meV_per_atom": 0, "magnetic_order": "none"}, "notes_on_the_results": {"notes": ["Within 1.5 eV of the Fermi level the density of states, per eV and atom and averaged over about 0.1 eV, is highest (0.95) at +0.75 eV. It stays above half of that from +0.58 to +1.33 eV. Within 1.5 eV of the Fermi level it is lowest (0.14) at −0.10 eV."]}, "run_times": {"this_property": ["Our DFT code, r²SCAN single point with density of states (12 atoms, 9×9×9 k-mesh, 16×16×16 k-mesh for the density of states): 1.9 min on 16 vCPUs (Intel Xeon)."]}}